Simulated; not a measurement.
{"formula": "ZnO", "crystal": "ZnO", "space_group": "P6_3mc", "property": "how much a point defect lowers the lattice thermal conductivity", "of": {"defect": "Pt on Zn's site", "site": "2b (0.3333, 0.6667, -0.0003)", "charge": 0, "unpaired_electrons": 2, "guest's_distance_from_that_site_in_r²SCAN_Å": 0.53, "masses_amu": {"Pt": 195.1, "Zn": 65.4}, "1e20_per_cm3_as_percent_of_the_atoms": 0.12}, "series": ["Defects on Zn's site in ZnO, at a charge of 0, as scatterers of heat", "Pt on Zn's site in ZnO, at each charge, as a scatterer of heat", "Pt on Zn's site in different crystals, at a charge of 0, as a scatterer of heat"], "method": {"programs": "VASP 6.6.1 for the forces, phono3py 4.13 for three-phonon scattering and the Boltzmann equation, FourPhonon 1.3 for four-phonon scattering, and our own scripts for the sum over the three lowest branches, isotope scattering (by Tamura's formula), relaxations, force constants and T-matrix", "steps": ["The defect's spin and starting structure were taken from a separate search of ours in VASP, among several structures. By that search's energies in r²SCAN, set against HSE06's band edges, this is its stable charge for Fermi levels from 1.77 to 2.37 eV above the valence-band top, in a gap of 2.54 eV.", "It was relaxed in r²SCAN in supercells of 72 and 192 sites, and from r²SCAN's structure in HSE06 and in PBEsol in 72, each at that method's own lattice constants, with its spin held. Since one k-point can distort a defect in the small supercell, r²SCAN relaxed it there with 3 symmetric ones, and the force that one alone then leaves was taken out of the other two methods' relaxations. Its distances and stretching constants are given for the large supercell in r²SCAN, and for the small one in the other two. ", "In each of those, force constants were calculated for the guest and its first neighbours, and for any far-moved or spin-bearing atoms and their neighbours, by moves of ±0.02 Å, with symmetry used for equivalent atoms. In r²SCAN's small supercell that was done for the nearest 20 atoms, out to about the second neighbours, and every method takes the outer ones' part from there. HSE06 and PBEsol take the change from the small supercell to the large one from r²SCAN. Further out, to about 9 Å, the change in the force constants comes from the defect's strain and the pure crystal's third-order constants.", "Each phonon's rate of scattering is the T-matrix's, which holds to all orders for one defect in an endless crystal (after Mingo and others, 2010). It's averaged over the defect's orientations, multiplied by the concentration, and added to the phonon's other rates. A rate that is given for a frequency is a weighted mean over the phonons within about 12% of it, each scaled to it as the fourth power (or within about 20% and as the square, for the pure crystal's). So near a sharp resonance it can be far from the rate at that very frequency. Mass and bonds interfere, so their separate parts don't add up to the whole. A resonance here is a frequency at which one scattering channel's phase shift rises through an odd multiple of π/2, where that channel scatters as strongly as it can. It may be sharp or very broad, and is counted only if the shift goes on by at least 0.1π before it falls back. The shifts are found with the crystal's spectrum smoothed over about 0.2% of its highest frequency, so a resonance that needs a sharper feature of that spectrum, such as a flat band's edge, isn't counted. In 200 tests on coarser grids of frequencies and wavevectors, 96% gave the same result within 3%. In the others the lowest resonance moved by up to 60%, or was found on only one grid.", "The pure crystal was relaxed in each method, at 0 K and with no thermal expansion. HSE06's was relaxed in r²SCAN with the hybrid's change in the forces and stress added, as found in a supercell of 72 atoms.", "Its harmonic force constants come from moving each atom by ±0.02 Å, in r²SCAN in a supercell of 192 atoms. HSE06's and PBEsol's are those, plus the method's own difference from r²SCAN in 72 atoms. Each supercell has one k-point, away from Γ, and a cutoff of 420 eV. The dipoles' long-range part has VASP's Born charges in PBEsol, and the electronic permittivity in r²SCAN from our DFT code. It's multiplied by 1.09 in HSE06 and 0.88 in PBEsol, as fitted to their distant force constants.", "Its third- and fourth-order constants were fitted to the forces in small, randomly shaken supercells, in r²SCAN and in PBEsol. HSE06 has no fit of its own. It takes r²SCAN's, with the third order multiplied by 0.94, the ratio of the two methods' cubic forces in one shaken supercell.", "The conductivity is the lattice's alone, with three-phonon, four-phonon and natural isotope scattering, and is a mean over directions unless one is named. Relaxation times were summed over a mesh of 10,625 wavevectors, except in the three lowest branches, which our own script summed over 6,000 distinct ones that crowd towards Γ. There the three- and four-phonon rates are interpolated, with the three-phonon ones near Γ calculated on meshes two and four times as fine. For longer waves than were calculated, both are taken to fall as the square of the frequency. What the full solution of the Boltzmann equation adds to the relaxation times' result was taken from a mesh of 2,025 wavevectors, and the tunnelling between branches was added."], "known_error": "This method missed our pass mark against measurements at 300 K. For 11 impurities that give few free carriers, r²SCAN's added thermal resistivity is typically off by a factor of 1.6, either way, where the mark was 1.5. The worst three are off by 2.5 to 3, and the conductivity itself typically by 22%. Of 21 pairs of their samples that differ clearly, 15 are in the right order. A twelfth impurity gave no result. No oxide is in that check. The change in the force constants is cut off beyond the nearest atoms, in every method alike. Against r²SCAN's own forces for a frozen sound wave, on ten dopants, that put the bonds' part of the scattering off by about 10% in the middle of the acoustic band, and by a typical factor of 1.5 (2.7 at worst) at the lowest frequencies tested, either way. Against published calculations of 12 defects, r²SCAN's added resistivity is within 40% for nine. For three shallow dopants it's about two to four times smaller than theirs, which we haven't explained."}, "results": {"r²SCAN": {"mean_conductivity_at_300_K_W_per_m_K": {"pure": 45.6, "1e17 per cm³": 45.5, "1e18 per cm³": 44.6, "1e19 per cm³": 39.3, "1e20 per cm³": 22.3, "1e21 per cm³": 6.36}, "defects_per_cm3_that_lower_it_by": {"a tenth": 6.5e+18, "half": 9.4e+19}, "with_1e20_defects_per_cm3": {"fall_at_300_K_percent": 51, "added_thermal_resistivity_at_300_K_m_K_per_kW": 23, "conductivity_at_300_K_with_part_of_the_scattering_W_per_m_K": {"the change of mass alone": 28.6, "the change of the bonds alone": 26.2}, "other_conductivities_W_per_m_K": {"across c, at 300 K": {"pure": 44.1, "with_defects": 21.2}, "along c, at 300 K": {"pure": 48.6, "with_defects": 24.4}, "at 200 K": {"pure": 77.9, "with_defects": 28.4}, "at 400 K": {"pure": 31.5, "with_defects": 18.1}, "at 600 K": {"pure": 18.9, "with_defects": 12.8}, "with boundaries that limit free paths to 20 nm, at 300 K": {"pure": 11.0, "with_defects": 8.86}, "with boundaries that limit free paths to 100 nm, at 300 K": {"pure": 22.2, "with_defects": 14.6}, "with boundaries that limit free paths to 1000 nm, at 300 K": {"pure": 36.3, "with_defects": 19.2}}, "below_which_half_of_the_heat_is_carried_by_relaxation_times_at_300_K": {"frequency_THz": {"pure": 2.4}, "free_path_nm": {"pure": 98}}, "mean_scattering_rates_of_phonons_at_300_K_per_ns": {"1.5 THz": {"by_the_defects": 16, "by_their_mass_alone": 9.8, "by_their_bonds_alone": 22, "in_the_pure_crystal": 14}, "2 THz": {"by_the_defects": 53, "by_their_mass_alone": 81, "by_their_bonds_alone": 22, "in_the_pure_crystal": 22}, "3 THz": {"by_the_defects": 57, "by_their_mass_alone": 29, "by_their_bonds_alone": 42, "in_the_pure_crystal": 72}, "4 THz": {"by_the_defects": 52, "by_their_mass_alone": 26, "by_their_bonds_alone": 47, "in_the_pure_crystal": 120}}}, "the_guest's_neighbours": [{"to": "1 O", "distance_Å": 2.05, "stretching_constant_eV_per_Å2": 8.6}, {"to": "1 O", "distance_Å": 2.1, "stretching_constant_eV_per_Å2": 8.0}, {"to": "2 O", "distance_Å": 2.26, "stretching_constant_eV_per_Å2": 4.4}], "Zn's_neighbours_in_the_pure_crystal": [{"to": "3 O", "distance_Å": 1.97, "stretching_constant_eV_per_Å2": 6.0}, {"to": "1 O", "distance_Å": 1.98, "stretching_constant_eV_per_Å2": 5.6}], "principal_stiffnesses_against_moving_that_atom_alone_eV_per_Å2": {"Pt": [8.5, 9.0, 16.3], "Zn in the pure crystal": [10.8, 11.5, 11.5]}}, "HSE06": {"mean_conductivity_at_300_K_W_per_m_K": {"pure": 51.5, "1e17 per cm³": 51.4, "1e18 per cm³": 50.1, "1e19 per cm³": 42.4, "1e20 per cm³": 23.8, "1e21 per cm³": 8.11}, "defects_per_cm3_that_lower_it_by": {"a tenth": 4.5e+18, "half": 8e+19}, "with_1e20_defects_per_cm3": {"fall_at_300_K_percent": 54, "added_thermal_resistivity_at_300_K_m_K_per_kW": 23, "conductivity_at_300_K_with_part_of_the_scattering_W_per_m_K": {"the change of mass alone": 31.4, "the change of the bonds alone": 30.4}, "other_conductivities_W_per_m_K": {"across c, at 300 K": {"pure": 50.4, "with_defects": 23.0}, "along c, at 300 K": {"pure": 53.7, "with_defects": 25.5}, "at 200 K": {"pure": 88.8, "with_defects": 31.5}, "at 400 K": {"pure": 35.4, "with_defects": 19.0}, "at 600 K": {"pure": 21.1, "with_defects": 13.5}, "with boundaries that limit free paths to 20 nm, at 300 K": {"pure": 11.0, "with_defects": 8.87}, "with boundaries that limit free paths to 100 nm, at 300 K": {"pure": 22.6, "with_defects": 14.6}, "with boundaries that limit free paths to 1000 nm, at 300 K": {"pure": 39.1, "with_defects": 19.2}}, "below_which_half_of_the_heat_is_carried_by_relaxation_times_at_300_K": {"frequency_THz": {"pure": 2.3}, "free_path_nm": {"pure": 140}}, "mean_scattering_rates_of_phonons_at_300_K_per_ns": {"1.5 THz": {"by_the_defects": 23, "by_their_mass_alone": 7.8, "by_their_bonds_alone": 120, "in_the_pure_crystal": 11}, "2 THz": {"by_the_defects": 95, "by_their_mass_alone": 65, "by_their_bonds_alone": 27, "in_the_pure_crystal": 18}, "3 THz": {"by_the_defects": 52, "by_their_mass_alone": 34, "by_their_bonds_alone": 39, "in_the_pure_crystal": 66}, "4 THz": {"by_the_defects": 51, "by_their_mass_alone": 29, "by_their_bonds_alone": 39, "in_the_pure_crystal": 130}}}, "lowest_resonance": {"frequency_THz": 1.0}, "the_guest's_neighbours": [{"to": "1 O", "distance_Å": 2.07, "stretching_constant_eV_per_Å2": 7.2}, {"to": "1 O", "distance_Å": 2.09, "stretching_constant_eV_per_Å2": 7.2}, {"to": "2 O", "distance_Å": 2.22, "stretching_constant_eV_per_Å2": 5.2}], "Zn's_neighbours_in_the_pure_crystal": [{"to": "3 O", "distance_Å": 1.98, "stretching_constant_eV_per_Å2": 5.6}, {"to": "1 O", "distance_Å": 1.99, "stretching_constant_eV_per_Å2": 5.2}], "principal_stiffnesses_against_moving_that_atom_alone_eV_per_Å2": {"Pt": [7.9, 9.7, 14.5], "Zn in the pure crystal": [10.6, 11.4, 11.4]}}, "PBEsol": {"mean_conductivity_at_300_K_W_per_m_K": {"pure": 44.0, "1e17 per cm³": 43.8, "1e18 per cm³": 43.0, "1e19 per cm³": 37.5, "1e20 per cm³": 21.2, "1e21 per cm³": 6.69}, "defects_per_cm3_that_lower_it_by": {"a tenth": 6e+18, "half": 9.1e+19}, "with_1e20_defects_per_cm3": {"fall_at_300_K_percent": 52, "added_thermal_resistivity_at_300_K_m_K_per_kW": 24, "conductivity_at_300_K_with_part_of_the_scattering_W_per_m_K": {"the change of mass alone": 27.6, "the change of the bonds alone": 24.8}, "other_conductivities_W_per_m_K": {"across c, at 300 K": {"pure": 42.8, "with_defects": 20.2}, "along c, at 300 K": {"pure": 46.3, "with_defects": 23.3}, "at 200 K": {"pure": 75.2, "with_defects": 27.5}, "at 400 K": {"pure": 30.4, "with_defects": 17.1}, "at 600 K": {"pure": 17.9, "with_defects": 12.1}, "with boundaries that limit free paths to 20 nm, at 300 K": {"pure": 10.4, "with_defects": 8.25}, "with boundaries that limit free paths to 100 nm, at 300 K": {"pure": 20.8, "with_defects": 13.4}, "with boundaries that limit free paths to 1000 nm, at 300 K": {"pure": 34.5, "with_defects": 17.7}}, "below_which_half_of_the_heat_is_carried_by_relaxation_times_at_300_K": {"frequency_THz": {"pure": 2.2}, "free_path_nm": {"pure": 110}}, "mean_scattering_rates_of_phonons_at_300_K_per_ns": {"1.5 THz": {"by_the_defects": 22, "by_their_mass_alone": 11, "by_their_bonds_alone": 84, "in_the_pure_crystal": 13}, "2 THz": {"by_the_defects": 56, "by_their_mass_alone": 94, "by_their_bonds_alone": 34, "in_the_pure_crystal": 22}, "3 THz": {"by_the_defects": 57, "by_their_mass_alone": 28, "by_their_bonds_alone": 45, "in_the_pure_crystal": 77}, "4 THz": {"by_the_defects": 50, "by_their_mass_alone": 23, "by_their_bonds_alone": 54, "in_the_pure_crystal": 120}}}, "lowest_resonance": {"frequency_THz": 0.97}, "the_guest's_neighbours": [{"to": "1 O", "distance_Å": 2.01, "stretching_constant_eV_per_Å2": 9.6}, {"to": "1 O", "distance_Å": 2.08, "stretching_constant_eV_per_Å2": 8.9}, {"to": "2 O", "distance_Å": 2.25, "stretching_constant_eV_per_Å2": 3.8}], "Zn's_neighbours_in_the_pure_crystal": [{"to": "4 O", "distance_Å": 1.97, "stretching_constant_eV_per_Å2": 5.6}], "principal_stiffnesses_against_moving_that_atom_alone_eV_per_Å2": {"Pt": [8.5, 8.7, 18.7], "Zn in the pure crystal": [10.4, 10.9, 10.9]}}}, "structure": {"host": {"cell_in_Å": {"r²SCAN": {"a": 3.241, "c": 5.22}, "HSE06": {"a": 3.255, "c": 5.244}, "PBEsol": {"a": 3.236, "c": 5.225}}, "sites_in_r²SCAN": [["Zn", "2b", 0.3333, 0.6667, -0.0003], ["O", "2b", 0.3333, 0.6667, 0.3793]], "starting_structure": "a measured one from the Crystallography Open Database"}, "the_guest's_place_in_r²SCAN_as_fractions_of_the_cell": [0.163, 0.582, 0.042], "nearby_atoms_in_r²SCAN_in_Å_from_the_guest_with_x_along_a_and_y_in_the_plane_of_a_and_b": [["Pt", 0.0, 0.0, 0.0], ["O", -1.47, -0.85, -1.15], ["O", 0.6, 0.35, 1.98], ["O", 1.99, -0.69, -0.81], ["O", 0.4, 2.07, -0.81], ["Zn", -1.14, -0.66, 2.39], ["Zn", -2.88, 0.23, -0.25], ["Zn", -1.24, -2.61, -0.25], ["Zn", -1.22, 3.02, -0.21], ["Zn", 2.0, -2.57, -0.21], ["O", -2.8, 0.24, 1.74], ["O", -1.19, -2.54, 1.74], ["Zn", 2.16, -0.72, 2.45], ["Zn", 0.45, 2.23, 2.45], ["Zn", -1.26, -0.73, -3.08], ["Zn", 1.98, -0.69, -2.79], ["Zn", 0.39, 2.05, -2.79]]}, "notes": {"on all the methods": ["These values are for this defect alone, spread at random, with no clusters or precipitates. The higher concentrations may be far more than the crystal can dissolve.", "Scattering by the defect's spin, or by its hopping between equivalent distortions, is left out.", "In r²SCAN the guest has moved 0.5 Å off the site of the Zn that it replaces, so it isn't a plain substitution.", "Spin–orbit coupling is left out.", "In r²SCAN, the added resistivity at 1e20 per cm³ changes by 3% without the finest mesh of wavevectors, by relaxation times, and by 1.3% if the second neighbours' own force constants come from the strain alone.", "The pure crystal's own force constants and scattering rates were calculated once beforehand, in 715 core-hours, which the runs below leave out."], "on r²SCAN": ["The guest is held so loosely that it would move by 0.22 Å (root mean square) along its softest direction at 300 K, against 0.09 Å in the pure crystal. Harmonic force constants describe that poorly, so these values are rough."], "on PBEsol": ["Its highest filled level lies only 0.38 eV below the lowest empty one of that spin. The force constants are sensitive to that gap, and phonons may also scatter by exciting the electrons, which is left out."]}, "run_times": ["r²SCAN relaxation in VASP, 5 runs (72 to 192 atoms): 1,298 to 6,223 s each on 32 vCPUs (AMD EPYC, Intel Xeon).", "r²SCAN relaxation in VASP (72 atoms): 403 s on 16 vCPUs (Intel Xeon).", "r²SCAN force constants in VASP, 13 runs (72 atoms): 1,296 to 3,264 s each on 16 vCPUs (AMD EPYC, Intel Xeon).", "the change in the force constants, and the supercell's stability, 8 runs: 1 to 3 s each on 4 vCPUs (AMD EPYC, Intel Xeon).", "r²SCAN force constants in VASP, 6 runs (192 atoms): 6,721 to 10,566 s each on 32 vCPUs (AMD EPYC, Intel Xeon).", "the T-matrix, and the Boltzmann equation in phono3py, 3 runs: 179 to 212 s each on 16 vCPUs (AMD EPYC, Intel Xeon).", "the scattering's phase shifts, for any resonances, 3 runs: 66 to 75 s each on 16 vCPUs (AMD EPYC).", "HSE06 relaxation in VASP, 2 runs (72 atoms): 1,849 to 2,269 s each on 32 vCPUs (AMD EPYC, Intel Xeon).", "HSE06 single point, with the orbitals' phases, in VASP (72 atoms): 569 s on 32 vCPUs (Intel Xeon).", "HSE06 force constants in VASP, 6 runs (72 atoms): 2,346 to 4,555 s each on 32 vCPUs (AMD EPYC, Intel Xeon).", "PBEsol relaxation in VASP (72 atoms): 1,098 s on 16 vCPUs (AMD EPYC).", "PBEsol force constants in VASP, 2 runs (72 atoms): 1,185 to 2,327 s each on 16 vCPUs (AMD EPYC, Intel Xeon)."]}